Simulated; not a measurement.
{"formula": "La3(BO3)S3", "space_group": "P-1", "property": "lattice thermal conductivity", "of": {"temperature_K": 600}, "method": {"name": "the phonons' Boltzmann equation with three-phonon, four-phonon and isotope scattering, and wave-like tunnelling between branches, on forces from r²SCAN", "program": "The DFT code, phono3py 4.13 and FourPhonon 1.3, with our own scripts for the force constants", "known_error": "In our test of r²SCAN near 300 K on 7 crystals with such strongly damped phonons, it was typically a factor of 1.4 from the measured value, and mostly too low."}, "notes": ["The crystal is taken as perfectly ordered, and any mixing of its elements on one kind of site, as in a solid solution, would usually lower the conductivity, and greatly if their masses differ widely.", "The conductivity is a mean over directions, for the perfect lattice as it is at 0 K, whether or not that survives to this temperature.", "The force constants were fitted to the forces in 142 randomly displaced supercells, with Born charges found by perturbation theory with r²SCAN.", "The strongest bonds set the cubic forces' share, which says little of a loosely held atom.", "The carriers' medians are weighted by the heat that each mode carries, and that of the free path needn't be the product of the other two. These medians follow whichever modes still carry the heat, so more scattering can raise them.", "Branches are counted from the lowest at each wavevector.", "The phonons' mesh has 385 wavevectors, and a listed mode's share of the heat is that of all its equivalent wavevectors together. The modes nearest Γ also stand for the longer waves that the mesh misses, so their shares, and those of the lowest frequencies, depend on the mesh. The four-phonon rates are sampled at random, so the lifetime and share of a mode that is scattered mostly that way can be far off.", "Tunnelling between branches is in the conductivity, and is left out of the shares of the heat and of the medians.", "An element's sites are numbered in the order in which the structure lists them.", "Wavevectors q are in the reciprocal axes of the conventional cell.", "The remaining notes are on the crystal's structure and ground state.", "The gap in r²SCAN is typically 20 to 30% too narrow, by our tests."], "caution": "Some of these results are doubtful; see the notes after them.", "values": {"conductivity_W_per_m_K": 1.5, "conductivity_by_axis_W_per_m_K": {"a": 1.6, "b": 1.3, "c": 1.5}, "principal_conductivities_W_per_m_K": [1.2, 1.5, 1.7], "isotopically_pure_conductivity_W_per_m_K": 1.5, "conductivity_in_100_nm_grains_W_per_m_K": 1.2, "conductivity_by_axis_within_one_100_nm_grain_W_per_m_K": {"a": 1.4, "b": 1.1, "c": 1.2}, "frequency_below_which_heat_is_carried_in_100_nm_grains_cm-1": {"50%": 52, "90%": 133}, "percent_of_heat_by_the_lowest_three_branches_in_100_nm_grains": 61, "lattice_thermal_diffusivity_mm2_per_s": 0.74, "isochoric_heat_capacity_MJ_per_m3_K": 1.99, "heat_carriers": {"median_free_path_nm": 18, "median_speed_km_per_s": 2.6, "median_lifetime_ps": 5.7, "percent_of_heat_capacity_that_carries_half_the_heat": 0.43}, "frequency_below_which_heat_is_carried_cm-1": {"50%": 45, "90%": 118}, "percent_of_heat_by_frequency_cm-1": {"0 to 20": 8, "20 to 40": 34, "40 to 60": 23, "60 to 80": 13, "80 to 100": 7, "100 to 120": 5, "120 to 140": 2, "140 to 160": 2, "160 to 180": 1, "over 180": 5}, "percent_of_heat_by_branch": {"1": 20, "2": 23, "3": 26, "4": 5, "5": 5, "6": 2, "7 to 60": 20}, "modes_that_carry_the_most_heat": [{"branch": 3, "at": "q = (0, 1/7, 0)", "equivalent_wavevectors": 2, "frequency_cm-1": 32, "speed_km_per_s": 5.3, "lifetime_ps": 21, "percent_of_heat": 5.0}, {"branch": 3, "at": "q = (0, 0, 1/5)", "equivalent_wavevectors": 2, "frequency_cm-1": 31, "speed_km_per_s": 5.3, "lifetime_ps": 18, "percent_of_heat": 4.1}, {"branch": 3, "at": "q = (1/11, 0, 0)", "equivalent_wavevectors": 2, "frequency_cm-1": 38, "speed_km_per_s": 5.2, "lifetime_ps": 10, "percent_of_heat": 3.0}, {"branch": 3, "at": "q = (1/11, 0, 1/5)", "equivalent_wavevectors": 2, "frequency_cm-1": 53, "speed_km_per_s": 5.4, "lifetime_ps": 9.4, "percent_of_heat": 2.2}, {"branch": 1, "at": "q = (0, 0, 1/5)", "equivalent_wavevectors": 2, "frequency_cm-1": 16, "speed_km_per_s": 2.8, "lifetime_ps": 32, "percent_of_heat": 2.0}, {"branch": 2, "at": "q = (0, 0, 1/5)", "equivalent_wavevectors": 2, "frequency_cm-1": 17, "speed_km_per_s": 2.9, "lifetime_ps": 27, "percent_of_heat": 1.9}, {"branch": 2, "at": "q = (0, 1/7, 0)", "equivalent_wavevectors": 2, "frequency_cm-1": 17, "speed_km_per_s": 2.8, "lifetime_ps": 25, "percent_of_heat": 1.6}, {"branch": 1, "at": "q = (1/11, 0, 0)", "equivalent_wavevectors": 2, "frequency_cm-1": 19, "speed_km_per_s": 2.7, "lifetime_ps": 20, "percent_of_heat": 1.6}], "heat_capacity_weighted_anharmonic_linewidth_percent_of_frequency": 5.1, "cubic_forces_at_classical_thermal_displacements_percent_of_harmonic": 20, "four_phonon_percent_of_heat_carrying_phonons_scattering": 17, "tunnelling_percent_of_conductivity": 24}, "structure": {"cell": {"a": 4.195, "b": 7.921, "c": 11.562, "alpha": 90.95, "beta": 91.5, "gamma": 90.68}, "sites": [["La", "2i", 0.2257, 0.2451, 0.0062], ["La", "2i", 0.2286, 0.6304, 0.6747], ["La", "2i", 0.268, 0.1387, 0.6471], ["B", "2i", 0.3913, 0.5578, 0.1508], ["O", "2i", 0.2653, 0.6209, 0.0496], ["O", "2i", 0.2832, 0.4056, 0.1918], ["O", "2i", 0.3349, 0.3671, 0.8019], ["S", "2i", 0.2323, 0.6289, 0.4161], ["S", "2i", 0.254, 0.9378, 0.8621], ["S", "2i", 0.2528, 0.1154, 0.3939]], "relaxed_in": "r²SCAN", "starting_structure": "a guess, made by putting other elements into another crystal's structure, and relaxing or resizing it with learned potentials"}, "ground_state": {"method": "r²SCAN", "program": "dft", "energy_above_hull_meV_per_atom": 0, "magnetic_order": "none"}, "notes_on_the_results": {"notes": ["The direction of the lowest principal value lies 31° from the normal to a and c.", "The conductivity would be 17% higher without four-phonon scattering, and unchanged in the relaxation-time approximation.", "Our own correction for the longest sound waves, which phono3py's mesh samples poorly, gives 13% of the conductivity.", "The grains' walls are taken to scatter every phonon. The conductivity in grains includes 0.35 W/(m K) of tunnelling, which was calculated again with the walls' scattering added to the modes' widths. The values by axis within one grain include tunnelling.", "Tunnelling isn't calculated again for the mean values without four-phonon scattering and with one isotope of each element, but is held at 0.35 W/(m K).", "By the fitted force constants, the lowest optical mode at Γ is 64 cm⁻¹, with 80% of its kinetic energy on La (43% on La1 and 33% on La3) and 12% on S; and the lowest mode of the waves that double the cell, at q = (0, 0, 1/2), is 37 cm⁻¹, moving the atoms mostly along b, with 74% of its kinetic energy on La (49% on La1 and 16% on La2), 13% on O and 11% on S. Under 40 cm⁻¹ the fit can be off by tens of cm⁻¹, and can hide a weak instability. A mode can be low because its atoms are heavy, so these shares needn't show which atom is held most loosely.", "At 600 K its phonons are strongly damped. Heat then also shifts their frequencies, which is left out, and can change the value by a third or more.", "A separate calculation of its harmonic spectrum, by frozen waves, found no imaginary mode at its own wavevectors."]}, "run_times": {"this_property": ["Drawing of randomly displaced supercells: 3 s on 4 vCPUs (AMD EPYC).", "r²SCAN single point, 146 runs: from 11 s (60 atoms, 2×2×2 k-mesh) to 60 s (100 atoms, 2×2×2 k-mesh) on 16 vCPUs, summing to 59 min.", "r²SCAN DFPT permittivity and Born charges with their ground state (20 atoms, 40 k-points, further k-points of its own for the field's response): 45 s on 16 vCPUs (AMD EPYC).", "phono3py and FourPhonon, phonon Boltzmann transport with three-phonon scattering and randomly sampled four-phonon processes, after a fit of force constants to given forces (20 atoms, 385 three-phonon q-points): 16 min on 16 vCPUs (AMD EPYC).", "Together these used 20 vCPU-hours."]}}